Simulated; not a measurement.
{"formula": "La2TiZnAs2O2", "space_group": "P-4m2", "property": "magnetic ground state among collinear orders", "method": {"name": "r²SCAN", "program": "dft", "known_error": "On metals with no moment on V to Ni or in an f shell in our tests, it told rightly whether a magnet has a net moment or is an antiferromagnet in 4 of 7, gave moments to 7 of 18 that have no magnetic order, and made weak magnets' moments several times too large. Its competing phases and elements may have used any of our builds. Put on one zero, their energies agreed within 0.13 meV per atom in nine of ten, but about one magnetic run in fifty ended in another state."}, "notes": ["The moments are spins alone, and a site's is that within a sphere whose radius is about 0.4 of its atom's shortest bond."], "caution": "Some of these results are doubtful; see the notes after them.", "structure": {"cell": {"a": 4.093, "c": 9.235}, "sites": [["La", "2g", 0, 0.5, 0.3687], ["Ti", "1a", 0, 0, 0], ["Zn", "1b", 0.5, 0.5, 0], ["As", "2g", 0, 0.5, 0.832], ["O", "1c", 0.5, 0.5, 0.5], ["O", "1d", 0, 0, 0.5]], "relaxed_in": "r²SCAN", "starting_structure": "a calculated one from the Open Quantum Materials Database"}, "values": {"magnetic_order": "antiferromagnetic", "kind_of_order_is_decided_in_this_method": true, "net_moment_μB_per_formula_unit": 0.0, "site_moments_μB": {"Ti": [0.7, -0.7], "As": [0.03, -0.03, 0.0]}, "list_of_orders": [{"order": "the ground state's order (spins opposed in half of the Ti–Ti pairs at 4.08 Å and all at 9.24 Å)", "energy_meV_per_magnetic_atom": -6.5}, {"order": "spins opposed in half of the Ti–Ti pairs at 4.08 Å and none at 9.24 Å (0.5 μB on Ti)", "energy_meV_per_magnetic_atom": -4.6}, {"order": "spins opposed in half of the Ti–Ti pairs at 4.08 Å and half at 9.24 Å", "energy_meV_per_magnetic_atom": -4.6}, {"order": "parallel spins (0.2 μB on Ti)", "energy_meV_per_magnetic_atom": 0}]}, "ground_state": {"method": "r²SCAN", "program": "dft", "energy_above_hull_meV_per_atom": 94}, "notes_on_the_results": {"notes": ["By their coarse meshes of k-points, the list's energies can be several meV off.", "Spins are opposed in half of the Ti–Ti pairs at 4.09 Å and in all at 5.79 Å. The spins form alternating (101) layers, 3.7 Å apart. DFT often gives a metal weak moments that the real one lacks, so this one's may not be real.", "This is the lowest state found from eight collinear starts. The list's distances and energies, per Ti, are from rougher runs with fewer k-points, on the structure relaxed from parallel spins. With the two compared states relaxed and with the full k-points, this state lies 12.0 meV per Ti below parallel spins. The list leaves out the state without moments, which lies at +0.3.", "In its magnetic order, a distortion shifts atoms by up to 0.01 Å, which is averaged out in the structure that is given."]}}